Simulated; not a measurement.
{"formula": "NaAg2LuF8", "space_group": "I422", "property": "altermagnetism and spin splitting", "method": {"name": "r²SCAN", "program": "dft", "known_error": "Its classing of a given order agreed with a second analysis for all 137 antiferromagnets in our tests, so it is as sure as the calculated order and structure."}, "notes": ["The remaining notes are on the crystal's structure and ground state.", "r²SCAN can choose the wrong magnetic order, or give one to a crystal that really has none."], "caution": "The crystal's structure or ground state is in some doubt; see the notes after the results.", "structure": {"cell": {"a": 5.436, "c": 10.759}, "sites": [["Na", "2a", 0, 0, 0], ["Ag", "4d", 0, 0.5, 0.25], ["Lu", "2b", 0, 0, 0.5], ["F", "16k", 0.1832, 0.2908, 0.6147]], "relaxed_in": "r²SCAN", "starting_structure": "a calculated one, made by putting other elements into a structure from the Materials Project or the Crystallography Open Database and relaxing it with the learned potential PET-OMat"}, "values": {"is_altermagnet": false, "largest_spin_moment_within_a_sphere_μB": 0.58, "best_other_order_less_best_altermagnet_meV_per_magnetic_atom": -6.5}, "ground_state": {"method": "r²SCAN", "program": "dft", "energy_above_hull_meV_per_atom": 1, "magnetic_order": "antiferromagnetic"}, "notes_on_the_results": {"notes": ["In the calculated order, spins are parallel out to 3.84 Å, and opposed in all of the Ag–Ag pairs at 5.38 Å and in none at 5.44 Å. The real crystal's pattern can be another.", "It isn't an altermagnet, since a translation takes one spin's atoms to the other's, which makes the two spins' bands the same at every k-point. Of the orders that were searched, the best altermagnet lies 6.5 meV per Ag higher. That compares the best order of each sort on the structure and k-points of the search's rougher runs, and so leaves out what each gains by relaxing.", "The remaining notes are on the crystal's structure and ground state.", "Without a U, the gap in r²SCAN of a compound with moments on an open d shell can be several times too narrow."]}}